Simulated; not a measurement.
{"reaction": "[Ru(OH)₂(H₂O)₄]⁺ + H⁺ + e⁻ ⇌ [Ru(OH)(H₂O)₅]⁺", "what": "Reduction of Ru(III) with only water's ligands, at a net charge of +1, to Ru(II), with a proton for each electron", "about": "An equilibrium in water at 25 °C and infinite dilution, of the sort that decides what wet etches, cleans and polishes dissolve and keep in solution. A complex here has one central atom, and is given in its lowest form found, with whatever number of bound waters that has. Ions and ligands are crossed to fill series, so many of these species would really precipitate, polymerise or react further, or form too slowly to be seen, and none of that is considered.", "series": ["Reduction of M(III) with only water's ligands, at a net charge of +1, to M(II), with a proton for each electron", "Reduction of Ru(III) with only water's ligands, at a net charge of q, to Ru(II), with a proton for each electron"], "method": {"solvent": "There are two models of the water, both inside a continuum. The fuller one gives each solute 12 explicit outer waters, beyond any that are bound to its centre. The other has no outer waters. The continuum has no hydrogen bonds, and hydrates small or highly charged ions too weakly, so without outer waters a reaction that neutralises charge is often too favourable by many powers of ten.", "structures": "The learned potential OrbMol-v2, with a cheap continuum and corrections from DFT, searched the number of bound waters, the donors, the protons' places, the shape and the conformation. The lowest forms were then relaxed in B3LYP-D4 by PySCF, in C-PCM water with SMD's radii, with def2-SVP on H to F, def2-TZVP on heavier atoms (less the main groups' f functions), and diffuse functions on N, chalcogens and halogens. They were ranked by their free energy in ωB97M-V, the main method, less 8 kJ/mol for each bound water, which is our estimate of its gain from outer waters. The lowest was given outer waters, as were any close second and any likely form with one or two more bound waters, which may last only among outer ones. The lowest of those was then taken, by that method and the potential's vibrations, or by DFT's own where those were in doubt. It's used in every method. The model with no outer waters uses the form from which that cluster was begun, which needn't be its own lowest. Except under its clusters, a species is described below as it is with no outer waters.", "outer_waters": "The learned potential searched about 250 arrangements of the outer waters on that form, and B3LYP-D4 relaxed the whole of the likeliest cluster in which the solute keeps its protons and ligands. Its vibrations are from one-sided differences of DFT's forces, less the potential's estimate of their anharmonic error. A solute X has the chemical potential of X(H₂O)₁₂, less that of (H₂O)₁₂ at a twelfth of the liquid's concentration. One minimum so stands for the liquid's many arrangements. Bound waters may come off as it relaxes, which leaves more than 12 outer ones, and those further ones are subtracted at water's own chemical potential. The solute's conformation isn't searched again among the waters, so it may keep an inner hydrogen bond that they would really open. A free ligand, or an ion with only water's ligands, usually has the mean of two or three independent searches. Any CCSD(T) value with outer waters is ωB97M-V's, plus what CCSD(T) changes in the reaction without them, in which each proton is for this counted as H₃O⁺ less H₂O. There is none if a species has another form among the waters.", "free_energies": "All methods share the terms for nuclear motion: a rigid rotor with B3LYP-D4's unscaled harmonic vibrations, from differences of its forces, with Grimme's free-rotor entropy for modes under about 100 cm⁻¹. Small imaginary wavenumbers, which waters' nearly free turns often give, count as real. The terms include the spin's multiplicity and the symmetry number, which for a complex and its clusters is that of its donors on the nearest ideal polyhedron, halved if it's chiral and its ligand isn't. A linear complex has the whole molecule's, if that is larger. Other forms, conformers and orbital degeneracy aren't counted. Solutes are at 1 mol/L, and water is the pure liquid.", "energies": "Final energies are single points by PySCF, in the def2-TZVPD basis with density fitting, in SMD's continuum of water at 25 °C, with SMD18's radii for Br and I and at least 2 Å for each metal. Elements past Kr have def2's scalar-relativistic core potentials, and there is no other relativity, no spin–orbit coupling and no counterpoise correction. The second continuum is C-PCM, with 1.2 times the van der Waals radii (1.32 Å for H, and at least 2.4 Å for metals) and no surface tensions. The values in a vacuum are on the same structures. There most ions with two or more negative charges don't bind their last electrons, which only the basis holds in. Open shells are unrestricted. Several fillings of the centre's open shell were tried where its levels lie close. ", "water": "With outer waters, a water molecule's chemical potential is the step from (H₂O)₁₂ to (H₂O)₁₃, by the means of about 16 searches of each. Without them, it's that of one molecule in the continuum, at 55.34 mol/L.", "electrons": "The electron is at the standard hydrogen electrode, with H₂ gas at 1 bar calculated in the same method.", "properties": "Charges, spins and Wiberg's bond orders are of ωB97M-V's orbitals in SMD, in intrinsic atomic orbitals that are built on the free atoms' Hartree–Fock orbitals. The frontier levels are that calculation's too, where the lowest empty one is often a diffuse state, and the dipole is about the centre of mass.", "tests": "Of 464 species that were searched again with twice the starts, 13 came out over 14 kJ/mol lower with outer waters, which is 2.5 powers of ten in a constant, and 13 as much higher. The largest fall was 25 kJ/mol. Of 925 searches of outer waters on ions that had several, 1 ended over 25 kJ/mol above their middle one, or the lower of two. Such a stray is left out, but wouldn't be noticed in a complex with a ligand, which nearly always has only one. In 189 reactions with no outer waters, ωB97M-V/def2-QZVPPD was 2.9 kJ/mol from the main method on average (4.2% of their free energies' mean size). In 189 reactions with no outer waters, ωB97M-V by Psi4 was 0.9 kJ/mol from the main method on average (1.3% of their free energies' mean size).", "runs": "The runs below include those on rival forms, whose warnings needn't apply to the forms that are used."}, "results": [{"model": "with 12 outer waters", "equation": "[Ru(OH)₂(H₂O)₄]⁺ + H⁺ + e⁻ ⇌ [Ru(OH)(H₂O)₅]⁺", "known_error": "Against 76 potentials that were measured, or follow from measured constants, ωB97M-V's values with 12 outer waters were 0.20 V off on average (34% of their mean size), with a mean error of +0.12. The other methods' average misses were: PBE0-D3(BJ) 0.19, r²SCAN-D4 0.31, CCSD(T) 0.08 (on 12). Between like-charged cases that differ only in the ion or the ligand, the 104 changes were off by 35% of their measured mean size, and 96% of the 83 of 0.2 V or more had the right sign. Within one oxidation state, the 46 changes were off by 14% of their measured mean size, and 100% of the 35 of 0.2 V or more had the right sign. The check of ωB97M-V, whose marks were 0.3 V, 50% and 85%, was passed. For the 6 with this case's charges, the mean error was +0.16, with a standard deviation of 0.28. For the 5 with this ion, the mean error was +0.05, with a standard deviation of 0.07. For the 47 with only water's ligands, the mean error was +0.14, with a standard deviation of 0.27.", "scatter": "Independent searches of one solute's outer waters scatter by about 6 kJ/mol, which here is a standard deviation of about 0.05 in the value.", "standard potential against the hydrogen electrode, in V": {"ωB97M-V": 0.01, "PBE0-D3(BJ)": -0.19, "r²SCAN-D4": -0.59}, "agreement": "The 3 methods differ in sign, and span 0.60. They share the structures and the model of the water, whose errors aren't in that spread."}, {"model": "with no outer waters", "equation": "[Ru(OH)₂(H₂O)₄]⁺ + H⁺ + e⁻ ⇌ [Ru(OH)(H₂O)₅]⁺", "known_error": "Against 76 potentials that were measured, or follow from measured constants, ωB97M-V's values with no outer waters were 0.47 V off on average (83% of their mean size), with a mean error of +0.43. The other methods' average misses were: PBE0-D3(BJ) 0.36, r²SCAN-D4 0.27, LC-ωPBE-D3(BJ) 0.44, CCSD(T) 0.29 (on 12). Between like-charged cases that differ only in the ion or the ligand, the 104 changes were off by 29% of their measured mean size, and 99% of the 83 of 0.2 V or more had the right sign. Within one oxidation state, the 46 changes were off by 18% of their measured mean size, and 100% of the 35 of 0.2 V or more had the right sign. The check of ωB97M-V, whose marks were 0.3 V, 50% and 85%, was missed. For the 6 with this case's charges, the mean error was +0.26, with a standard deviation of 0.21. For the 5 with this ion, the mean error was +0.47, with a standard deviation of 0.24. For the 47 with only water's ligands, the mean error was +0.43, with a standard deviation of 0.37.", "standard potential against the hydrogen electrode, in V": {"ωB97M-V": 0.12, "PBE0-D3(BJ)": -0.13, "r²SCAN-D4": -0.52, "LC-ωPBE-D3(BJ)": -0.03}, "agreement": "The 4 methods differ in sign, and span 0.64, or 533% of ωB97M-V's value. They share the structures and the model of the water, whose errors aren't in that spread.", "in_another_continuum": {"ωB97M-V in C-PCM": 0.22}}], "change_per_unit_of_pH_V": -0.059, "free_energy's_parts_kJ_per_mol, with H₂ as the reductant": {"ωB97M-V energy in a vacuum": -73.7, "ωB97M-V SMD solvation": 40.3, "B3LYP-D4 nuclear motion, with spin and symmetry": 21.6, "total with no outer waters": -11.8, "ωB97M-V change to the model with outer waters": 10.5, "total with 12 outer waters": -1.3}, "species": [{"species": "[Ru(OH)₂(H₂O)₄]⁺", "spin": "doublet", "spins_tried": ["doublet"], "ωB97M-V_⟨S²⟩": 0.753, "coordination_number": 6, "shape": "octahedral", "opposite_each_other": ["H₂O and H₂O", "H₂O and OH", "H₂O and OH"], "bonds_to_the_centre": [{"donor": "OH", "B3LYP-D4_lengths_Å": [1.943, 1.943], "ωB97M-V_bond_orders": [0.69, 0.69]}, {"donor": "H₂O", "B3LYP-D4_lengths_Å": [2.113, 2.113, 2.158, 2.161], "ωB97M-V_bond_orders": [0.31, 0.31, 0.25, 0.25]}], "ωB97M-V_charges_e": {"Ru": 1.33, "H₂O, on average": 0.18, "OH, on average": -0.52}, "ωB97M-V_spin_on_the_centre": 0.84, "most_positive_proton": {"on": "O", "ωB97M-V_charge_e": 0.44, "B3LYP-D4_bond_length_Å": 0.973}, "ωB97M-V_levels_eV": {"highest filled": -8.914, "lowest empty": 0.023}, "ωB97M-V_dipole_D": 7.36, "ωB97M-V_SMD_solvation_energy_kJ_per_mol": -383.0, "B3LYP-D4_zero_point_energy_kJ_per_mol": 337.6, "symmetry_number": 2, "searched": {"relaxations by the learned potential": 396, "constitutions ranked by DFT": 10, "forms that DFT began to relax": 12}, "B3LYP-D4_harmonic_wavenumbers_cm⁻¹": "80 100 111 118 136 139 162 169 184 206 220 229 258 332 334 354 365 405 413 492 499 547 588 604 627 672 686 721 756 990 1003 1589 1593 1595 1598 3707 3710 3731 3734 3751 3753 3779 3780 3805 3808", "B3LYP-D4_atoms_Å": "Ru 0.000 0.000 0.000; O -0.901 1.620 -1.111; O 0.762 -1.371 1.147; O 1.480 1.308 0.752; O -1.300 0.621 1.607; O -1.503 -1.284 -0.745; O 1.038 -0.453 -1.579; H -0.840 2.495 -0.693; H -1.840 1.494 -1.329; H 0.308 -2.220 1.018; H 2.112 0.840 1.326; H 2.023 1.724 0.060; H -0.844 0.886 2.423; H -1.969 -0.031 1.877; H -1.195 -1.784 -1.521; H -1.796 -1.958 -0.106; H 1.920 -0.048 -1.545", "its_clusters_with_outer_waters": [{"hydrogen_bonds_given_to_the_outer_waters": 9, "hydrogen_bonds_taken_from_them": 5, "ωB97M-V_charge_on_them_e": 0.29, "B3LYP-D4_bonds_to_the_centre_Å": {"OH": [1.981, 2.001], "H₂O": [2.09, 2.109, 2.11, 2.123]}, "ωB97M-V_chemical_potential_less_that_with_no_outer_waters_kJ_per_mol": -50.7}, {"hydrogen_bonds_given_to_the_outer_waters": 9, "hydrogen_bonds_taken_from_them": 5, "ωB97M-V_charge_on_them_e": 0.26, "B3LYP-D4_bonds_to_the_centre_Å": {"OH": [1.984, 1.985], "H₂O": [2.098, 2.098, 2.109, 2.124]}, "ωB97M-V_chemical_potential_less_that_with_no_outer_waters_kJ_per_mol": -57.0}, {"hydrogen_bonds_given_to_the_outer_waters": 9, "hydrogen_bonds_taken_from_them": 5, "ωB97M-V_charge_on_them_e": 0.27, "B3LYP-D4_bonds_to_the_centre_Å": {"OH": [1.976, 2.005], "H₂O": [2.095, 2.098, 2.106, 2.133]}, "ωB97M-V_chemical_potential_less_that_with_no_outer_waters_kJ_per_mol": -47.0}], "the_first_cluster's_B3LYP-D4_atoms_Å": "Ru 0.000 0.000 0.000; O -1.288 1.409 -0.899; O 1.170 -1.323 0.896; O 1.444 1.477 0.427; O -0.899 0.476 1.826; O -1.461 -1.489 -0.393; O 0.829 -0.358 -1.786; H -1.220 2.351 -0.596; H -2.236 1.136 -0.876; H 1.018 -2.233 0.555; H 2.331 1.048 0.543; H 1.541 2.158 -0.289; H -0.824 1.436 2.090; H -1.850 0.201 1.942; H -1.141 -2.094 -1.107; H -1.636 -2.048 0.425; H 1.788 -0.223 -1.728; O -3.651 0.100 -0.680; H -3.028 -0.659 -0.759; H -4.323 -0.019 -1.368; O -0.755 3.064 2.459; H -0.714 3.488 1.569; H 0.083 3.291 2.889; O -0.780 3.942 -0.140; H -1.309 4.686 -0.464; H 0.063 3.946 -0.657; O -1.965 -2.818 1.843; H -1.206 -2.591 2.437; H -1.852 -3.773 1.638; O 1.466 3.346 -1.520; H 1.198 2.836 -2.333; H 2.252 3.860 -1.755; O 0.895 -3.989 -0.089; H 0.561 -3.714 -0.969; H 0.155 -4.489 0.313; O -0.093 -2.729 -2.365; H -0.375 -2.867 -3.281; H 0.360 -1.833 -2.320; O -1.301 -5.401 1.084; H -1.088 -6.046 1.777; H -1.866 -5.882 0.459; O -3.426 -0.415 2.087; H -3.155 -1.355 2.046; H -3.744 -0.215 1.182; O 3.537 -0.197 0.777; H 2.729 -0.782 0.880; H 3.955 -0.171 1.651; O 0.255 -2.095 3.307; H 0.029 -1.326 3.850; H 0.653 -1.713 2.477; O 0.640 1.718 -3.508; H 0.605 0.921 -2.913; H -0.284 1.910 -3.728"}, {"species": "[Ru(OH)(H₂O)₅]⁺", "spin": "singlet", "spins_tried": ["singlet"], "coordination_number": 6, "shape": "octahedral", "opposite_each_other": ["H₂O and H₂O", "H₂O and H₂O", "H₂O and OH"], "bonds_to_the_centre": [{"donor": "OH", "B3LYP-D4_lengths_Å": [2.067], "ωB97M-V_bond_orders": [0.46]}, {"donor": "H₂O", "B3LYP-D4_lengths_Å": [2.146, 2.147, 2.147, 2.149, 2.213], "ωB97M-V_bond_orders": [0.28, 0.28, 0.28, 0.28, 0.22]}], "ωB97M-V_charges_e": {"Ru": 0.91, "H₂O, on average": 0.16, "OH": -0.69}, "most_positive_proton": {"on": "O", "ωB97M-V_charge_e": 0.433, "B3LYP-D4_bond_length_Å": 0.971}, "ωB97M-V_levels_eV": {"highest filled": -7.469, "lowest empty": 0.43}, "ωB97M-V_dipole_D": 5.68, "ωB97M-V_SMD_solvation_energy_kJ_per_mol": -342.8, "B3LYP-D4_zero_point_energy_kJ_per_mol": 361.0, "symmetry_number": 4, "searched": {"relaxations by the learned potential": 264, "constitutions ranked by DFT": 5, "forms that DFT began to relax": 5}, "B3LYP-D4_harmonic_wavenumbers_cm⁻¹": "30 56 80 97 106 108 124 129 151 155 156 169 175 178 184 329 364 372 375 378 468 503 546 549 556 559 610 651 669 675 690 788 1585 1588 1589 1590 1594 3719 3722 3724 3728 3747 3784 3795 3796 3797 3799 3817", "B3LYP-D4_atoms_Å": "Ru 0.000 0.000 0.000; O 0.146 0.551 -2.070; O -0.145 -0.498 2.083; O 2.137 0.150 0.147; O -2.137 -0.144 -0.169; O 0.230 -2.122 -0.582; O -0.291 1.977 0.529; H 0.499 2.497 0.320; H -0.195 0.317 2.611; H -2.548 0.725 -0.024; H 2.424 0.859 0.747; H -0.372 -2.725 -0.116; H -0.125 1.476 -2.204; H 0.623 -0.979 2.434; H 2.563 0.354 -0.702; H -2.546 -0.727 0.493; H 1.118 -2.473 -0.403; H -0.425 0.034 -2.662", "its_clusters_with_outer_waters": [{"hydrogen_bonds_given_to_the_outer_waters": 10, "hydrogen_bonds_taken_from_them": 7, "ωB97M-V_charge_on_them_e": 0.19, "B3LYP-D4_bonds_to_the_centre_Å": {"OH": [2.12], "H₂O": [2.156, 2.161, 2.163, 2.17, 2.196]}, "ωB97M-V_chemical_potential_less_that_with_no_outer_waters_kJ_per_mol": -41.9}, {"hydrogen_bonds_given_to_the_outer_waters": 10, "hydrogen_bonds_taken_from_them": 6, "ωB97M-V_charge_on_them_e": 0.26, "B3LYP-D4_bonds_to_the_centre_Å": {"OH": [2.118], "H₂O": [2.154, 2.162, 2.163, 2.174, 2.18]}, "ωB97M-V_chemical_potential_less_that_with_no_outer_waters_kJ_per_mol": -40.8}, {"hydrogen_bonds_given_to_the_outer_waters": 11, "hydrogen_bonds_taken_from_them": 7, "ωB97M-V_charge_on_them_e": 0.22, "B3LYP-D4_bonds_to_the_centre_Å": {"OH": [2.137], "H₂O": [2.157, 2.164, 2.164, 2.168, 2.172]}, "ωB97M-V_chemical_potential_less_that_with_no_outer_waters_kJ_per_mol": -40.4}], "the_first_cluster's_B3LYP-D4_atoms_Å": "Ru 0.000 0.000 0.000; O 0.048 0.705 -2.045; O -0.078 -0.753 2.019; O 2.160 0.029 0.003; O -2.169 -0.041 -0.016; O -0.116 -2.098 -0.638; O -0.016 2.018 0.649; H 0.618 2.142 1.369; H -0.457 -0.126 2.690; H -2.505 0.713 0.530; H 2.545 0.929 -0.177; H -0.842 -2.478 -0.089; H 0.233 1.676 -2.056; H 0.814 -1.026 2.334; H 2.559 -0.560 -0.689; H -2.449 -0.870 0.436; H 0.701 -2.610 -0.379; H -0.847 0.569 -2.451; O 1.427 -0.987 -3.756; H 0.704 -1.649 -3.778; H 1.033 -0.270 -3.207; O -0.920 -2.442 -3.222; H -1.221 -3.345 -3.403; H -0.631 -2.435 -2.275; O 3.195 -1.665 -1.854; H 2.602 -1.482 -2.634; H 4.104 -1.528 -2.160; O -1.290 0.938 3.746; H -1.829 1.434 3.084; H -1.931 0.462 4.296; O -3.610 -4.455 2.378; H -4.564 -4.325 2.259; H -3.437 -5.335 2.008; O 2.526 -1.516 2.195; H 2.625 -0.834 1.486; H 3.223 -1.344 2.844; O -2.394 2.127 1.557; H -2.847 2.972 1.424; H -1.436 2.227 1.198; O -2.116 -2.482 1.178; H -2.646 -3.189 1.616; H -1.487 -2.126 1.836; O 2.151 -3.358 0.060; H 2.669 -2.886 -0.631; H 2.370 -2.883 0.889; O 0.761 3.232 -1.444; H 0.408 2.872 -0.547; H 0.335 4.086 -1.605; O 3.218 2.451 -0.578; H 3.869 2.361 -1.290; H 2.433 2.882 -0.995; O -2.415 -0.099 -2.813; H -2.057 -0.986 -3.039; H -2.564 -0.135 -1.844"}], "run_times": ["a search by a learned potential (OrbMol-v2, with a cheap continuum), with single points by B3LYP-D4 in C-PCM water in PySCF, 4 runs (3 to 18 atoms): 18 to 221 s each on 8 vCPUs (AMD EPYC).", "relaxation of the likeliest forms by B3LYP-D4 in C-PCM water, in PySCF, 3 runs (17 to 18 atoms): 443 to 1,192 s each on 8 vCPUs (AMD EPYC, Intel Xeon).", "a search by a learned potential (OrbMol-v2, with a cheap continuum), with single points and forces by B3LYP-D4 in C-PCM water in PySCF, 2 runs (17 to 18 atoms): 131 to 179 s each on 8 vCPUs (AMD EPYC, Intel Xeon).", "relaxation of the likeliest forms by B3LYP-D4 in C-PCM water, in PySCF (3 atoms): 17 s on 4 vCPUs (AMD EPYC).", "vibrations by B3LYP-D4 in C-PCM water, in PySCF, 2 runs (2 to 3 atoms): 5 to 7 s each on 4 vCPUs (AMD EPYC).", "def2-TZVPD single points in PySCF, in four functionals in SMD water, and in ωB97M-V also in C-PCM and a vacuum, 9 runs (2 to 18 atoms): 5 to 637 s each on 4 vCPUs (AMD EPYC, Intel Xeon).", "vibrations by B3LYP-D4 in C-PCM water, in PySCF, 2 runs (17 to 18 atoms): 284 to 295 s each on 16 vCPUs (AMD EPYC).", "a search of outer waters by a learned potential (OrbMol-v2, with a cheap continuum), 6 runs (53 to 54 atoms): 584 to 1,064 s each on 32 vCPUs (AMD EPYC, Intel Xeon).", "relaxation with outer waters by B3LYP-D4 in C-PCM water, in PySCF, 6 runs (53 to 54 atoms): 607 to 1,361 s each on 16 vCPUs (AMD EPYC, Intel Xeon).", "vibrations with outer waters by B3LYP-D4 in C-PCM water, in PySCF, 15 runs (53 to 54 atoms): 1,294 to 2,414 s each on 32 vCPUs (AMD EPYC, Intel Xeon).", "def2-TZVPD single points in PySCF, in three functionals in SMD water, 6 runs (53 to 54 atoms): 1,359 to 2,046 s each on 16 vCPUs (AMD EPYC, Intel Xeon).", "relaxation by B3LYP-D4 in C-PCM water, in PySCF (2 atoms): 17 s on 4 vCPUs (AMD EPYC)."]}